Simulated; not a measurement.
{"formula": "Cs2NaCoO4", "space_group": "P2_1/m", "property": "effective masses", "method": {"name": "r²SCAN+U without spin–orbit coupling or phonons, as the bare bands' conductivity masses, averaged over each edge's carriers at 300 K", "program": "The DFT code and BoltzTraP2 26.3.1"}, "notes": ["A carrier's mass is the harmonic mean over directions.", "The distance to the next band is the least at one k-point, among the states within 0.1 eV of the edge.", "Coordinates of k are in the reciprocal axes of the conventional cell.", "The remaining notes are on the crystal's structure and ground state.", "In a compound of low-spin Fe, Co or Ni without moments, the gap in r²SCAN+U can be too wide as well as too narrow."], "caution": "Some of these results are doubtful; see the notes after them.", "structure": {"cell": {"a": 6.026, "b": 6.115, "c": 8.188, "beta": 92.47}, "sites": [["Cs", "2e", 0.1473, 0.25, 0.1814], ["Cs", "2e", 0.699, 0.25, 0.4935], ["Na", "2e", 0.629, 0.25, 0.9719], ["Co", "2e", 0.2091, 0.25, 0.7584], ["O", "2e", 0.1995, 0.25, 0.5535], ["O", "2e", 0.9492, 0.25, 0.8279], ["O", "4f", 0.3498, 0.0288, 0.8329]], "relaxed_in": "r²SCAN+U (U = 2.3 eV on Co)", "starting_structure": "a guess, made by putting other elements into another crystal's structure, and relaxing or resizing it with learned potentials"}, "values": {"electron_mass_mₑ": 10, "electron_masses_by_direction_mₑ": {"along b": 7.8, "at 7° from [101]": 10, "at 10° from [10−1]": 16}, "electron_density_of_states_mass_mₑ": 13, "effective_density_of_conduction_states_at_300_K_per_cm3": 1.1e+21, "conduction_bottom_at": "zone-boundary point k = (0, 0, 0.5)", "distance_to_the_next_conduction_band_eV": 0.0, "hole_mass_mₑ": 6.1, "hole_masses_by_direction_mₑ": {"along b": 2.5, "at 14° from [10−1]": 15, "at 3° from [101]": 30}, "hole_density_of_states_mass_mₑ": 8.1, "effective_density_of_valence_states_at_300_K_per_cm3": 5.8e+20, "valence_top_at": "zone-boundary point k = (0.5, 0, 0)", "distance_to_the_next_valence_band_eV": 0.0}, "ground_state": {"method": "r²SCAN+U", "program": "dft", "energy_above_hull_meV_per_atom": 45, "magnetic_order": "none"}, "notes_on_the_results": {"notes": ["The conduction band comes within 0.02 eV of its bottom at the zone-boundary point k = (0.5, 0, 0) too.", "The gap of these bands, 1.55 eV, is well under HSE06's with spin–orbit coupling, 2.92, but HSE06 can overstate the gaps of such compounds, so either may be the nearer."], "on_the_method": {"known_error": "We have no test on bands as narrow as its electrons' and holes', whose masses depend strongly on the functional and the U, and whose real carriers often hop as small polarons."}}, "run_times": {"this_property": ["r²SCAN+U single point with band energies, 6 runs (16 atoms, 120 k-points): from 11 s (bands at 1 k-point) to 28 s (bands at 228 k-points) on 16 vCPUs, summing to 1.8 min.", "BoltzTraP2, band interpolation and Boltzmann transport (16 atoms, 10 bands, 551 irreducible k-points): 9 s on 4 vCPUs (AMD EPYC).", "Together these used 30 vCPU-minutes."]}}